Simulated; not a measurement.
{"formula": "Au4InSnSb2", "space_group": "I4/mmm", "property": "orbital make-up of the electronic states", "method": {"name": "r²SCAN, with Löwdin's projections of the states", "program": "our DFT code", "known_error": "In our tests on 61 crystals, our DFT code and VASP agreed within 0.05 eV on a centre and 1 point on a share nine times in ten, but another choice of orbitals often changes a share by 10 to 60% of itself, and typically moves a centre by 0.1 eV, or by 0.3 for an early metal's d and 0.7 for a metal's p."}, "notes": ["Our DFT code projects the states on free atoms' orbitals, made orthogonal by Löwdin's method, and our own script averages over energy, so counts and shares are approximate.", "A shell's centre is the mean energy of the middle 80% of its filled states, over all its element's atoms, and its marks are the means around their 10% and 90% points. Its count includes its share of the bonds, so a formally empty shell has one too.", "Energies are from the Fermi level, and states are counted down to −12 eV, or −17 for In 5s, In 5p, Sn 5s, Sn 5p, Sb 5s and Sb 5p. A shell may have gaps between its marks, so its centre is a mean and needn't be a level. Weight in a distant band can pull a mark far out, and the centre too.", "Densities of states are of both spins, and are converged to about 5%, except beside narrow peaks and in dips. Those at the Fermi level are averaged over about 0.1 eV, so beside a steep edge they take in its tail.", "The rest of the states lies in shells that aren't named, such as most elements' outer s, or in no orbital, as between the atoms. Most metals' empty p shells aren't projected on, so their neighbours' counts and shares take in part of that weight.", "These states are calculated without spin–orbit coupling, which would split Au 5d, In 5p, Sb 5p and Sn 5p."], "values": {"filled_shells": {"Au 5d": {"electrons_per_atom": 9.6, "centre_eV": -4.83, "lower_mark_eV": -5.9, "upper_mark_eV": -3.7}, "In 5s": {"electrons_per_atom": 1.6, "centre_eV": -5.07, "lower_mark_eV": -7.5, "upper_mark_eV": -0.9}, "In 5p": {"electrons_per_atom": 1.8, "centre_eV": -3.8, "lower_mark_eV": null, "upper_mark_eV": -0.6}, "Sn 5s": {"electrons_per_atom": 1.7, "centre_eV": -7.04, "lower_mark_eV": -9.0, "upper_mark_eV": -1.8}, "Sn 5p": {"electrons_per_atom": 2.5, "centre_eV": -3.45, "lower_mark_eV": -6.6, "upper_mark_eV": -0.4}, "Sb 5s": {"electrons_per_atom": 1.8, "centre_eV": -9.24, "lower_mark_eV": -11.0, "upper_mark_eV": -2.6}, "Sb 5p": {"electrons_per_atom": 3.4, "centre_eV": -3.44, "lower_mark_eV": -6.4, "upper_mark_eV": -0.5}}, "states_at_the_fermi_level_per_eV_per_atom": 0.4, "mean_states_per_eV_per_atom_in_ranges_from_the_fermi_level": {"−1.5 to 0 eV": 0.42, "−0.3 to 0 eV": 0.44, "0 to 0.3 eV": 0.43, "0 to 1.5 eV": 0.4}, "shares_at_the_fermi_level_percent": {"Sb 5p": 37, "Sn 5p": 20, "Au 5d": 12, "In 5p": 10, "In 5s": 4, "Sb 5s": 3, "Sn 5s": 2, "the rest": 12}, "states_at_the_fermi_level_per_eV_per_atom_of_its_element": {"Au 5d": 0.096, "In 5s": 0.13, "In 5p": 0.3, "Sn 5s": 0.052, "Sn 5p": 0.64, "Sb 5s": 0.043, "Sb 5p": 0.59}}, "structure": {"cell": {"a": 5.676, "c": 11.46}, "sites": [["Au", "4c", 0, 0.5, 0], ["Au", "4e", 0, 0, 0.2492], ["In", "2a", 0, 0, 0], ["Sn", "2b", 0, 0, 0.5], ["Sb", "4d", 0, 0.5, 0.25]], "relaxed_in": "r²SCAN", "starting_structure": "a calculated one from the Alexandria database"}, "ground_state": {"method": "r²SCAN", "program": "our DFT code", "energy_above_hull_meV_per_atom": 39, "magnetic_order": "none"}, "notes_on_the_results": {"notes": ["Part of In 5p lies far down, among the s bands, which pull its lower mark down to −8.2 eV, so that isn't given as a value.", "Within 1.5 eV of the Fermi level the density of states, per eV and atom and averaged over about 0.1 eV, is highest (0.49) at −0.30 eV. Within 1.5 eV of the Fermi level it is lowest (0.36) at −1.20 eV.", "The remaining notes are on the crystal's structure and ground state.", "The crystal's relaxation began in space group Fmmm with 8 atoms in the primitive cell, and ended within 0.03 Å of the higher symmetry of space group I4/mmm."]}, "run_times": {"this_property": ["Our DFT code, r²SCAN single point with density of states (8 atoms, 7×7×7 k-mesh, 13×13×13 k-mesh for the density of states): 28 s on 16 vCPUs (AMD EPYC)."]}}